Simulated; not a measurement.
{"formula": "ErSF", "space_group": "P4/nmm", "property": "electric field gradients and quadrupole couplings", "method": {"name": "r²SCAN", "program": "our DFT code", "known_error": "In our tests on 74 crystals, 83 quadrupole couplings of various elements lay typically 10% from the measured ones, and within 25% four times in five, though small ones can be far off."}, "notes": ["The gradients are for atoms at rest. Vzz is the tensor's principal value of largest size. A coupling is the size of eQVzz/h, for the isotope's tabulated quadrupole moment Q (Stone, IAEA, INDC(NDS)-0833, 2021).", "Any hyperfine field from the 4f moments of Er is left out.", "The remaining notes are on the crystal's structure and ground state.", "Er is calculated as trivalent, with its 4f electrons held in the core, so their moment and levels are left out. Its PAW file is pslibrary's, regenerated with an added f projector that was set by agreement with VASP.", "The gap in r²SCAN is typically 20 to 30% too narrow, by our tests."], "caution": "The crystal's structure or ground state is in some doubt; see the notes after the results.", "values": {"sites": {"Er": {"Vzz_1e21_V_per_m2": null}, "S": {"Vzz_1e21_V_per_m2": -2.65, "asymmetry": 0.0, "Vzz_axis": "along c (towards a neighbouring Er)", "isotope": "33S", "quadrupole_coupling_size_MHz": 4.45, "highest_NQR_line_MHz": 2.23}, "F": {"Vzz_1e21_V_per_m2": 1.52, "asymmetry": 0.0}}}, "structure": {"origin_choice": 2, "cell": {"a": 3.722, "c": 6.759}, "sites": [["Er", "2c", 0.25, 0.25, 0.2258], ["S", "2c", 0.25, 0.25, 0.645], ["F", "2a", 0.75, 0.25, 0]], "relaxed_in": "r²SCAN", "starting_structure": "a measured one from the Crystallography Open Database"}, "ground_state": {"method": "r²SCAN", "program": "our DFT code", "energy_above_hull_meV_per_atom": 0, "magnetic_order_without_4f_moments": "none"}, "notes_on_the_results": {"notes": ["In 10²¹ V/m², Vzz comes out as +5.42 (asymmetry 0.00) at Er. That isn't given as a value, since the 4f electrons are frozen as a round shell, which leaves out their own gradient.", "By Löwdin's projections, S's p orbital along the axis of Vzz holds 1.63 electrons, and the two across it 1.57 each on average. These counts move charge from anions to cations, so they compare only between sites with like neighbours, and to about 0.03 electron. In our tests an imbalance of under 0.2 electron followed the gradient poorly.", "The remaining notes are on the crystal's structure and ground state.", "Learned potentials relaxed some other structures of this formula and put them higher, and DFT didn't calculate them, so one may still be lower."]}, "run_times": {"this_property": ["Our DFT code, r²SCAN single point with electric field gradients (6 atoms, 384 k-points): 5 s on 4 vCPUs (AMD EPYC).", "Our DFT code, r²SCAN single point (6 atoms, 384 k-points): 4 s on 4 vCPUs (AMD EPYC).", "Together these used 36 vCPU-seconds."]}}